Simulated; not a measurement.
{"formula": "Cu6As4S9", "space_group": "P1", "property": "effective masses", "method": {"name": "r²SCAN without spin–orbit coupling or phonons, as the bare bands' conductivity masses, averaged over each edge's carriers at 300 K", "program": "The DFT code and BoltzTraP2 26.3.1"}, "notes": ["A carrier's mass is the harmonic mean over directions.", "The distance to the next band is the least at one k-point, among the states within 0.1 eV of the edge.", "Coordinates of k are in the reciprocal axes of the conventional cell.", "The remaining notes are on the crystal's structure and ground state.", "r²SCAN puts Cu's and Ag's filled d levels too high, so such a compound's gap is typically 0.6 to 1.1 eV too narrow, and can close."], "caution": "Some of these results are doubtful; see the notes after them.", "values": {"electron_mass_mₑ": 0.96, "electron_masses_by_direction_mₑ": {"at 20° from the normal to the ac plane": 0.46, "at 6° from [10−1]": 1.3, "at 14° from [1−11]": 5.5}, "electron_density_of_states_mass_mₑ": 2.0, "effective_density_of_conduction_states_at_300_K_per_cm3": 6.9e+19, "conduction_bottom_at": "near k = (0.15, −0.17, 0.24)", "distance_to_the_next_conduction_band_eV": 0.04, "hole_mass_mₑ": 0.74, "hole_masses_by_direction_mₑ": {"at 10° from b": 0.38, "at 15° from the normal to the bc plane": 1.0, "at 7° from the normal to the ab plane": 2.2}, "hole_density_of_states_mass_mₑ": 1.3, "effective_density_of_valence_states_at_300_K_per_cm3": 3.5e+19, "valence_top_at": "Γ", "distance_to_the_next_valence_band_eV": 0.0}, "structure": {"cell": {"a": 9.078, "b": 9.07, "c": 9.829, "alpha": 90.11, "beta": 107.75, "gamma": 109.44}, "sites": [["Cu", "1a", 0, 0, 0], ["Cu", "1a", 0.0441, 0.3502, 0.8063], ["Cu", "1a", 0.1327, 0.0503, 0.3971], ["Cu", "1a", 0.3369, 0.4508, 0.5994], ["Cu", "1a", 0.378, 0.7764, 0.4043], ["Cu", "1a", 0.4468, 0.143, 0.1904], ["Cu", "1a", 0.4979, 0.4978, 0.9969], ["Cu", "1a", 0.5759, 0.1692, 0.6014], ["Cu", "1a", 0.647, 0.5259, 0.3848], ["Cu", "1a", 0.6911, 0.9051, 0.1918], ["Cu", "1a", 0.8043, 0.5962, 0.8066], ["Cu", "1a", 0.8518, 0.9369, 0.6099], ["As", "1a", 0.091, 0.6983, 0.6134], ["As", "1a", 0.1764, 0.3894, 0.2177], ["As", "1a", 0.2558, 0.7536, 0.999], ["As", "1a", 0.2811, 0.0657, 0.7817], ["As", "1a", 0.5095, 0.8319, 0.7843], ["As", "1a", 0.756, 0.2549, 1.0007], ["As", "1a", 0.8713, 0.2854, 0.3738], ["As", "1a", 0.9286, 0.6106, 0.2052], ["S", "1a", 0.054, 0.1022, 0.8004], ["S", "1a", 0.0816, 0.4387, 0.5982], ["S", "1a", 0.1313, 0.7963, 0.3941], ["S", "1a", 0.2015, 0.1509, 0.2019], ["S", "1a", 0.2493, 0.4914, 1.0094], ["S", "1a", 0.3359, 0.1976, 0.6002], ["S", "1a", 0.4014, 0.5328, 0.3963], ["S", "1a", 0.4363, 0.8856, 0.2058], ["S", "1a", 0.4889, 0.2433, 0.9887], ["S", "1a", 0.549, 0.5988, 0.7955], ["S", "1a", 0.5932, 0.9258, 0.5995], ["S", "1a", 0.6343, 0.2735, 0.4048], ["S", "1a", 0.6999, 0.6543, 0.1972], ["S", "1a", 0.7409, 0.9893, 0.9866], ["S", "1a", 0.7831, 0.3352, 0.7942], ["S", "1a", 0.8367, 0.6815, 0.5946], ["S", "1a", 0.8799, 0.0429, 0.4027], ["S", "1a", 0.9964, 0.7473, 0.0107]], "relaxed_in": "r²SCAN", "starting_structure": "a measured one from the Crystallography Open Database"}, "ground_state": {"method": "r²SCAN", "program": "dft", "energy_above_hull_meV_per_atom": 32, "magnetic_order": "none"}, "notes_on_the_results": {"notes": ["The gap of these bands, 0.49 eV, is well under HSE06's with spin–orbit coupling, 1.09, so their edges may be other states than the real ones, or have other shapes."], "on_the_method": {"known_error": "These bands' gap is far from HSE06's, which our tests don't cover, and a light band's mass can then be off by a factor of two or more."}}, "run_times": {"this_property": ["r²SCAN single point with band energies, 7 runs (38 atoms, 36 k-points): from 43 s (bands at 1 k-point) to 5.1 min (bands at 320 k-points) on 16 vCPUs (AMD EPYC), summing to 22 min.", "BoltzTraP2, band interpolation and Boltzmann transport (38 atoms, 8 bands, 723 irreducible k-points): 36 s on 4 vCPUs (AMD EPYC).", "Together these used 5.8 vCPU-hours."]}}